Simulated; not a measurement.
{"formula": "Ag2PuBr8", "space_group": "C2/m", "property": "magnetic ground state among collinear orders", "method": {"name": "r²SCAN+rVV10", "program": "dft", "known_error": "On compounds of Ce, Yb and the actinides in our tests, it told rightly whether a magnet has a net moment or is an antiferromagnet in 29 of 41, and gave moments to 30 of 43 that have no magnetic order."}, "notes": ["The moments are spins alone, and a site's is that within a sphere whose radius is about 0.4 of its atom's shortest bond.", "A label such as Br3 counts that element's sites, in the structure's order.", "The values with spin–orbit coupling rest on a further run, with no atom moved and the spins started along c. All the others leave it out. A small change in an actinide's spin doesn't show that the coupling matters little.", "A partly filled 5f shell has several states in r²SCAN, and a calculation can end in one that is up to 0.1 eV per atom above the lowest, with another gap and another ranking of the magnetic orders.", "The moments on plutonium are the spins alone, without the orbital moment, which opposes the spin and is usually as large or larger. The real moments on plutonium, and their order, may be quite different, or they may vanish. With five 5f electrons plutonium's real moment is about 1 μB at most, and with six it is zero, so a larger spin here doesn't mean a larger real moment.", "r²SCAN puts the filled 5f levels of plutonium too high and the empty ones too low, so the real gap may be much wider than r²SCAN's, as it was by 1.5 to 2 eV in our tests of three dioxides."], "caution": "Some of these results are doubtful; see the notes after them.", "structure": {"cell": {"a": 10.807, "b": 10.578, "c": 6.885, "beta": 111.67}, "sites": [["Ag", "4i", 0.1458, 0, 0.6022], ["Pu", "2a", 0, 0, 0], ["Br", "4i", 0.2533, 0, 0.3201], ["Br", "4i", 0.4249, 0, 0.8249], ["Br", "8j", 0.0793, 0.1899, 0.7962]], "relaxed_in": "r²SCAN+rVV10", "starting_structure": "a calculated one from the Alexandria database"}, "values": {"magnetic_order": "antiferromagnetic", "kind_of_order_is_decided_in_this_method": false, "net_moment_μB_per_formula_unit": 0.0, "site_moments_μB": {"Pu": [4.08, -4.08], "Br3": [0.05, -0.05]}, "with_spin_orbit": {"sizes_of_spin_moments_μB": {"Pu": 3.86}}, "without_it_on_the_same_k_points": {"sizes_of_spin_moments_μB": {"Pu": 4.09}}, "list_of_orders": [{"order": "the ground state's order (spins opposed in none of the Pu–Pu pairs at 6.88 Å and all at 7.56 Å)", "energy_meV_per_magnetic_atom": -0.5}, {"order": "spins opposed in none of the Pu–Pu pairs at 6.88 Å and half at 7.56 Å", "energy_meV_per_magnetic_atom": -0.4}, {"order": "spins opposed in all of the Pu–Pu pairs at 6.88 Å and all at 7.56 Å", "energy_meV_per_magnetic_atom": -0.3}, {"order": "spins opposed in all of the Pu–Pu pairs at 6.88 Å and half at 7.56 Å", "energy_meV_per_magnetic_atom": -0.2}, {"order": "parallel spins", "energy_meV_per_magnetic_atom": 0}]}, "ground_state": {"method": "r²SCAN+rVV10", "program": "dft", "energy_above_hull_meV_per_atom": 59}, "notes_on_the_results": {"notes": ["By their coarse meshes of k-points, the list's energies can be several meV off.", "The lowest orders that were compared lie within 1 meV per magnetic atom of each other, so in this method the crystal would order only below about 10 K, if at all, unless other pairs of spins couple more strongly.", "The magnetic order is undecided, since the lowest states are too close to rank with confidence. One of them has a net moment of 4.0 μB per formula unit, and the values are for another. Spins are parallel out to 6.88 Å, and opposed in all of the Pu–Pu pairs at 7.56 Å and in all at 8.78 Å. The spins form alternating (010) layers, 5.3 Å apart. With its spins parallel, the net moment is 4.00 μB per formula unit, which counts the spin outside the spheres too.", "This is the lowest state found from ten collinear starts. The list's distances and energies, per Pu, are from rougher runs with fewer k-points, on the structure relaxed from parallel spins. With the full k-points, and relaxed only where that promised a gain, this state lies 0.4 meV per Pu below parallel spins. Relaxing this order promised next to no gain, so its structure is the one to which the parallel start relaxed. In the rougher runs, an opposed order at −0.2 meV per Pu has a gap in r²SCAN+rVV10 that is 0.09 eV wider than parallel spins'. The list leaves out further states, from +0.2 up."]}}